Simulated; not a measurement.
{"formula": "CrBr2", "space_group": "C2/m", "property": "electric field gradients and quadrupole couplings", "method": {"name": "r²SCAN+U+rVV10 (U = 1 eV on Cr)", "program": "dft", "known_error": "In our tests on 74 crystals, none a known magnet or with a U, 83 quadrupole couplings lay typically 10% from the measured ones, but small ones can be far off, and in four salts with nearly degenerate d orbitals Fe's Mössbauer splittings were mostly 1.6 to 3 times too large."}, "notes": ["The gradients are for atoms at rest. Vzz is the tensor's principal value of largest size. A coupling is the size of eQVzz/h, for the isotope's tabulated quadrupole moment Q (Stone, IAEA, INDC(NDS)-0833, 2021).", "The remaining notes are on the crystal's structure and ground state.", "In our tests on five chlorides and bromides, the gap in r²SCAN with a U was up to 1.5 eV too narrow.", "r²SCAN+U+rVV10 can choose the wrong magnetic order, or give one to a crystal that really has none."], "caution": "The crystal's structure or ground state is in some doubt; see the notes after the results.", "values": {"sites": {"Cr": {"Vzz_1e21_V_per_m2": -5.28, "asymmetry": 0.06, "isotope": "53Cr", "quadrupole_coupling_size_MHz": 19.2, "highest_NQR_line_MHz": 9.59}, "Br": {"Vzz_1e21_V_per_m2": -12.1, "asymmetry": 0.31, "Vzz_axis": "at 87° to its shortest bond (to Cr)", "isotope": "79Br", "quadrupole_coupling_size_MHz": 90.3, "highest_NQR_line_MHz": 45.8}}}, "structure": {"cell": {"a": 7.079, "b": 3.64, "c": 6.235, "beta": 94.61}, "sites": [["Cr", "2a", 0, 0, 0], ["Br", "4i", 0.3511, 0, 0.756]], "relaxed_in": "r²SCAN+U+rVV10 (U = 1 eV on Cr)", "starting_structure": "a calculated one from the Materials Project"}, "ground_state": {"method": "r²SCAN+U+rVV10", "program": "dft", "energy_above_hull_meV_per_atom": 0, "magnetic_order": "antiferromagnetic"}, "notes_on_the_results": {"notes": ["By Löwdin's projections, Br's p orbital along the axis of Vzz holds 1.90 electrons, and the two across it 1.78 each on average. These counts move charge from anions to cations, so they compare only between sites with like neighbours, and to about 0.03 electron. In our tests an imbalance of under 0.2 electron followed the gradient poorly.", "The gradients are those of the magnetic state, whose order, uneven filling of the orbitals or slight distortion can give a site a gradient or an asymmetry that the structure's symmetry forbids. Where it makes a site's atoms differ, the largest is given. Vzz runs from −12.1 to −11.6 at Br. An NQR line leaves out the hyperfine field of that order, which would split it.", "The remaining notes are on the crystal's structure and ground state.", "The lowest calculated mixture of competing phases rests on the fitted energy of Cr, with which that metal's compounds are usually off by 0.1 eV for each of its atoms, and seldom by over 0.3. Alloys and other metal-rich compounds of Cr are left out in r²SCAN+U+rVV10, and one of them might lower the mixture.", "In its magnetic order, a distortion strains the crystal by up to 0.2% and shifts atoms by up to 0.02 Å, which is averaged out in the structure that is given.", "The electrons with a U may settle in several states, and this is the lowest that a search found in this cell."]}, "run_times": {"this_property": ["r²SCAN+U+rVV10 single point with electric field gradients (12 atoms, 144 k-points, spin-polarised): 26 s on 16 vCPUs (AMD EPYC).", "r²SCAN+U+rVV10 single point (12 atoms, 144 k-points, spin-polarised): 30 s on 16 vCPUs (AMD EPYC).", "Together these used 15 vCPU-minutes."]}}